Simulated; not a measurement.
{"formula": "SrSO4", "space_group": "Pnma", "property": "point defect", "of": {"defect": "C on O's site", "site": ["O", "4c", 0.4057, 0.25, 0.9095]}, "method": {"name": "r²SCAN supercell at one k-point, searched from several starting structures in PBEsol, relaxed in VASP, given its energies by single points in our DFT code, corrected for its size, and set against HSE06's band edges", "program": "VASP 6.6.1 for the supercells' structures, with our DFT code for their energies, our DFT code for the band edges and the permittivity, and pydefect 0.10.1 for the correction", "known_error": "Twenty-four acceptors' levels were 0.26 eV from measured ones on average, and mostly too deep, and localised holes were up to 0.8 eV too deep; formation energies were 0.5 eV off for Schottky and Frenkel pairs, nearly all in halides, and a like calculation of neutral oxygen vacancies was 0.8 eV off. All those tests but the oxygen vacancies' had VASP's energies for the supercells, and not our DFT code's. The cells weren't relaxed again in our DFT code, which would usually change the energies only slightly. A capture's relaxation and emission peak are more sensitive to that."}, "notes": ["The remaining notes are on the crystal's structure and ground state.", "The gap in r²SCAN is typically 20 to 30% too narrow, by our tests."], "caution": "Some of these results are doubtful; see the notes after them.", "values": {"host_band_gap_eV": 8.09, "stable_charges": null, "transition_levels": [{"charges": "+4/+3", "above_valence_band_eV": null, "below_conduction_band_eV": null}, {"charges": "+3/+2", "above_valence_band_eV": null, "below_conduction_band_eV": null}, {"charges": "+2/+1", "above_valence_band_eV": 2.61, "below_conduction_band_eV": 5.48}, {"charges": "+1/0", "above_valence_band_eV": 2.86, "below_conduction_band_eV": 5.23}, {"charges": "0/-1", "above_valence_band_eV": null, "below_conduction_band_eV": null}, {"charges": "-1/-2", "above_valence_band_eV": 5.01, "below_conduction_band_eV": 3.09, "kind": "hole localised at the defect"}], "formation_energy_with_fermi_level_at_valence_band_top_eV": {"+4": -3.63, "+3": null, "+2": -0.4, "+1": 2.21, "0": 5.07, "-1": 9.46, "-2": 14.47}, "formation_energy_with_fermi_level_in_mid_gap_eV": 5.07, "growth_for_these_energies": {"favours_the_defect": "most", "chemical_potentials_from_elements_at_0_K_eV": {"C": 0.0, "O": -2.21}, "in_equilibrium_with": ["elemental S", "solid SrCO₃ from the Materials Project"]}, "unpaired_electrons": {"+4": 0, "+2": 0, "+1": 1, "0": 0, "-1": 1, "-2": 0}, "capture_of_a_carrier": {"charge_before": -1, "captures": "electron", "zero_phonon_line_eV": 3.09, "relaxation_energy_eV": 1.33, "mean_phonon_energy_meV": 75, "huang_rhys_factor": 17.8, "classical_barrier_to_nonradiative_capture_eV": 0.58, "emission_peak_if_radiative_eV": 1.76, "emission_width_at_300_K_eV": 0.79}}, "structure": {"cell": {"a": 8.361, "b": 5.353, "c": 6.883}, "sites": [["Sr", "4c", 0.1838, 0.25, 0.1572], ["S", "4c", 0.0629, 0.25, 0.6842], ["O", "4c", 0.1952, 0.25, 0.542], ["O", "4c", 0.4057, 0.25, 0.9095], ["O", "8d", 0.0781, 0.0249, 0.8104]], "relaxed_in": "r²SCAN", "starting_structure": "a measured one from the Crystallography Open Database"}, "ground_state": {"method": "r²SCAN", "program": "our DFT code", "energy_above_hull_meV_per_atom": 0, "magnetic_order": "none"}, "notes_on_the_results": {"notes": ["Charges from +4 to −2 were calculated, in a supercell of 96 atoms whose images lie 10.8 Å apart. There, at one mean-value k-point, away from Γ, VASP relaxed 27 defect structures with PBEsol, and then, with r²SCAN, the best at each charge that the defect held. A relaxation stops, often at its first step in the second functional, once it is predicted to gain under 4 meV more in the first or 8 meV in the second, and that gain is counted. One that runs out of steps may have up to 50 meV left. The size correction (after Kumagai and Oba) uses a static permittivity of 8 to 38 by axis. Of three sites it is on the one that is lowest at a charge of −2, by 0.14 and 0.26 eV in PBEsol. Its other charges were started only there, and on another site its levels may differ.", "Aligned by the mean electrostatic potential, HSE06's valence-band top lies 0.84 eV below r²SCAN's, and its conduction-band bottom 0.30 eV above r²SCAN's, whose gap is 6.96 eV with the supercell's settings. Unless it is said below, a deep level stays put while those edges move, so its depth changes by that edge's shift.", "The formation energies and levels are from single points in our DFT code with r²SCAN, at the same k-point, on the structures that VASP relaxed: the perfect cell's and the defect's at charges of +4, +3, +2, +1, 0, −1 and −2, and also as the trapped hole distorts it. The elements' energies are our DFT code's too, as the chemical potentials are. The structures, the spins, the orbitals that decide which states count and the relaxation that follows a capture are VASP's. So are r²SCAN's own gap and band edges above, and the energy by which the perfect crystal traps a carrier, which therefore compares only roughly with the energies here.", "The level (+3/+2) isn't settled: at a charge of +3, its electron might trap itself in so polar a crystal, and no distortion that would trap it was calculated. Whatever that state's energy, the charges +4 and +2 cross 1.61 eV above the valence-band top and 6.48 eV below the conduction-band bottom. The charge of +2 may not be stable at all, since the state at a charge of +3 may lie lower. The level (0/−1) isn't settled, since if the localised hole comes out too deep, it comes out too near the valence band. The crossing (0/−2) doesn't depend on that, and lies 4.70 eV above the valence-band top. At the level (−1/−2) the hole is localised on a single C (one with 1 S and 3 Sr neighbours). Its energy is taken from the orbital that it empties, in the distorted cell with that orbital filled, since r²SCAN would spread it out, and moves with the valence-band top from r²SCAN to HSE06.", "At a charge of −2, it has 1 S at 1.53 Å, where O had 1 S at 1.46 Å. At a charge of 0, it has 1 O at 1.24 Å, where O had 1 S at 1.46 Å (of which 1 S is now 1.84 Å away), and one O atom has moved 1.8 Å towards the defect's site. At a charge of +1, with one unpaired electron and 68% of the atoms' spin on one C and one O, it has 1 O at 1.19 Å, where O had 1 S at 1.46 Å (of which 1 S is now 1.78 Å away), and lies 0.6 Å off the site, and one O atom has moved 2.2 Å towards the defect's site. At a charge of +2, it has 2 O at 1.44 to 1.53 Å, where O had 1 S at 1.46 Å (of which 1 S is now 1.80 Å away), and lies 0.6 Å off the site, and 2 O atoms have moved 1.4 to 1.5 Å off their sites. At a charge of +4, it has 2 O at 1.28 Å, where O had 1 S at 1.46 Å (of which 1 S is now 1.80 Å away), and lies 0.6 Å off the site, and 4 O atoms have moved 1.3 to 1.6 Å off their sites. At a charge of −1 the defect has the localised hole. 55% of its orbital is on one C, with 22% in all on two O nearby. The C's bond to S, of 1.53 Å, lengthens by 0.05 Å, and its 3 bonds to Sr, of 2.53 to 2.76 Å, lengthen by between 0.05 and 0.22 Å.", "At a charge of −1 the defect can capture an electron from the conduction-band bottom, which frees 3.09 eV. The atoms then move, by 3.2 amu^½ Å in mass-weighted distance, and give 1.33 eV to phonons, so the emission peaks at 1.76 eV. Of that relaxation, 0.48 eV is the correction for the cell's size, mostly for the ions' polarisation beyond it. The motion and its forces are only those within the cell. By the forces that set off that motion, the phonons' mean energy is 75 meV, and so the Huang–Rhys factor is 18. That makes the band 0.74 eV wide at half its height in the cold, and 0.79 eV at 300 K. The two states' parabolas cross 0.58 eV up, which is the classical barrier to capture without light. Any error in HSE06's gap passes into these energies. Stiff modes rule the phonons' mean energy, so the Huang–Rhys factor is a lower bound. The electron is taken from its band's edge, though by this method it first traps itself in this crystal, by 1.93 eV, which would lower the zero-phonon line by as much. In our tests in GaN, this method's emission peaks were 0.15 to 0.9 eV too low.", "These further numbers aren't settled. A state at a charge of +3 isn't counted, since this method can't put a further, loosely held hole on the same footing as the trapped first one. If it is counted, then by r²SCAN's own states, at +4, +3, +2, +1, 0, −1 and −2, without the trapped one, (+4/+3) lies 0.68 eV above the valence-band top, and (+3/+2) lies 2.55 eV above the valence-band top.", "There is only a bound on the energy at a charge of +3, so the levels on either side aren't settled. By this method a hole also traps itself in the perfect crystal, by 1.08 eV, so no more than the rest of its depth binds it to the defect.", "These numbers aren't settled, and are only for information. The charges that came out stable are +4, +2, +1, 0, −1 and −2. With the Fermi level at the valence-band top, the formation energy came out at 4.21 eV or less at a charge of +3. A bound isn't a run's energy, but that of the next charge with a weakly bound carrier added. Counted from the valence-band top, the runs put the level (+4/+2) at 1.61 eV and the level (0/−1) at 4.39 eV.", "O₂ is taken as no richer than at 1000 K and 1 bar, and all else is at 0 K. With the Fermi level less than 0.91 eV above the valence-band top, or less than 0.86 eV below the conduction-band bottom, its energy is below zero, so it would form until it had pushed the Fermi level back.", "The size correction reaches 2.4 eV, so the energy at a charge of +4 is less sure. The charge −1 may not be stable, since its hole moves with a band edge that may lie far beyond HSE06's. No charge more positive than +4 was calculated, though it may reach one, so a level may be missing, and the formation energy too high. Only the nearest neighbours are listed, so longer bonds may be left out. HSE06 often makes so wide a gap too narrow, by a few tenths of an eV or, in the widest, by over 2 eV, so levels may lie further from one edge or both than is given, and one just inside the true gap may be missed. The edges' error also passes into the formation energies of charged states, and of those with a shallow or localised carrier.", "Another form of this crystal is 2 meV per atom lower, so this one may be unstable to a distortion that this supercell can't hold."]}, "run_times": {"this_property": ["Our DFT code, r²SCAN single point (24 atoms, 36 k-points): 10 s on 4 vCPUs (AMD EPYC).", "Our DFT code, HSE06 single point with band energies (24 atoms, 24 k-points, bands at 3 k-points): 70 s on 16 vCPUs (AMD EPYC).", "Our DFT code, r²SCAN single point with band energies (24 atoms, 90 k-points, bands at 4 k-points): 19 s on 4 vCPUs (AMD EPYC).", "Our DFT code, r²SCAN DFPT Γ-point phonons, permittivity and Born charges with their ground state (24 atoms, 36 k-points, further k-points of its own for the field's response): 47 s on 16 vCPUs (AMD EPYC).", "pydefect, finite-size charge corrections, 36 runs: 2 to 8 s each on 4 vCPUs (AMD EPYC), summing to 1.9 min.", "Our DFT code, r²SCAN single point, 9 runs (96 atoms, 1 k-point): from 24 s to 2.0 min (spin-polarised, charged cell) on 4 vCPUs (Intel Xeon), summing to 9.0 min.", "Our DFT code, r²SCAN single point with band energies (24 atoms, 90 k-points, bands at 14 k-points): 47 s on 4 vCPUs (Intel Xeon).", "Its runs, timed or not, include those on the perfect crystal, and any on an element, but not those behind its hull of competing phases."]}}